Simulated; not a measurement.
{"formula": "V12FeGa3", "space_group": "Pmmm", "property": "relaxed structure and formation energy", "method": {"name": "r²SCAN", "program": "dft", "known_error": "On magnetic metals in our tests, it missed measured formation enthalpies by 0.08 eV per atom and volumes by 2% on average. Its competing phases and elements may have used any of our builds. Put on one zero, their energies agreed within 0.13 meV per atom in nine of ten, but about one magnetic run in fifty ended in another state."}, "notes": ["A learned potential took the relaxation's first steps, and DFT finished it. No distortion of lower symmetry was looked for, except any that an order of spins or orbitals brings, so the crystal may be unstable against one.", "The hull is built from a list of measured and predicted phases of these elements, in the same method. Most of those were relaxed by a learned potential and then loosely by DFT, which in a few left the potential's cell as it was.", "In our tests the cohesive energies of 22 transition metals missed by 0.4 eV per atom on average, and a compound carries its elements' errors in proportion.", "The states at the Fermi level are averaged over about 0.1 eV.", "A label such as V1 counts that element's sites, in the structure's order.", "The formation energy is relative to bcc V, ferromagnetic bcc Fe and α-Ga.", "Our list of phases has no other structure of this formula, so none was compared.", "r²SCAN puts the magnetic metals Cr, Fe and Co too low in energy beside many of their compounds, so one that has been made can seem unstable, most of all where that element is among its competing phases. In our tests, the formation energies of CoSb, Co₂P, Zr₂Co, HfCo₂, FeGe, FeSi and Cr₃Si lay about 0.1 to 0.2 eV per atom above measured ones, but those of Pt's alloys with Cr or Fe (CrPt₃, FePt, FePt₃ and Fe₃Pt) lay about as far below.", "r²SCAN can give a metal moments that are too large, or that the real one lacks, and can choose the wrong order."], "structure": {"cell": {"a": 4.703, "b": 4.739, "c": 9.469}, "sites": [["V", "2i", 0.2574, 0, 0], ["V", "2j", 0.2487, 0, 0.5], ["V", "2r", 0, 0.5, 0.1164], ["V", "2r", 0, 0.5, 0.3692], ["V", "4v", 0.5, 0.258, 0.2444], ["Fe", "1f", 0.5, 0.5, 0], ["Ga", "1h", 0.5, 0.5, 0.5], ["Ga", "2q", 0, 0, 0.2495]], "relaxed_in": "r²SCAN", "before_relaxation": {"source": "a calculated one from the Alexandria database", "space_group": "Pmmm", "cell": {"a": 4.731, "b": 4.743, "c": 9.511}, "sites": [["V", "2i", 0.2568, 0, 0], ["V", "2j", 0.2454, 0, 0.5], ["V", "2r", 0, 0.5, 0.1166], ["V", "2r", 0, 0.5, 0.3696], ["V", "4v", 0.5, 0.2574, 0.2412], ["Fe", "1f", 0.5, 0.5, 0], ["Ga", "1h", 0.5, 0.5, 0.5], ["Ga", "2q", 0, 0, 0.2498]]}}, "values": {"formation_energy_eV_per_atom": -0.199, "energy_above_hull_meV_per_atom": 30, "cohesive_energy_eV_per_atom": 4.53, "band_gap_eV": 0.0, "states_at_fermi_level_per_eV_per_atom": 1.07, "unenhanced_sommerfeld_coefficient_mJ_per_K2_per_mol_of_atoms": 2.51, "density_g_per_cm3": 6.9, "volume_Å3_per_atom": 13.19, "magnetic_order": "ferrimagnetic", "kind_of_order_is_decided_in_this_method": true, "net_moment_μB_per_formula_unit": 2.18, "dimensions_of_bonding": 3, "is_polar": false, "nearest_neighbours_Å": {"V–V": 2.2, "V–Fe": 2.58, "V–Ga": 2.63}, "neighbours": {"V1 and V3": "10 V (2 at 2.20 to 2.42 and 8 at 2.86 to 2.88 Å), 2 Fe at 2.60 to 2.63 Å and 2 Ga at 2.65 to 2.68 Å", "V2 and V4": "10 V (2 at 2.34 to 2.48 and 8 at 2.87 to 2.96 Å) and 4 Ga at 2.63 to 2.66 Å", "V5": "10 V (2 at 2.29 to 2.45 and 8 at 2.86 to 2.96 Å), 1 Fe at 2.58 Å and 3 Ga (2 at 2.65 and 1 at 2.68 Å)", "Fe": "12 V (4 at 2.58, 4 at 2.60 and 4 at 2.63 Å) [distorted icosahedron]", "Ga1 and Ga2": "12 V at 2.63 to 2.68 Å [icosahedron]"}, "lowest_mixture_of_other_formulas": [{"formula": "V3Ga", "space_group": "Fm-3m", "share_of_atoms": 0.75, "formation_energy_eV_per_atom": -0.278, "structure_is_from": "our own calculations"}, {"formula": "V3Fe", "space_group": "P4/mmm", "share_of_atoms": 0.25, "formation_energy_eV_per_atom": -0.085, "structure_is_by_analogy": true}], "energy_above_that_mixture_meV_per_atom": 30}, "notes_on_the_results": {"notes": ["The relaxed crystal is itself among the listed phases, one from Alexandria."]}, "run_times": {"relaxation_and_ground_state": ["The learned potential PET-OMat, first guess at the structure, which DFT may not use (16 atoms): 16 s on 4 vCPUs (AMD EPYC).", "r²SCAN single point (16 atoms, 48 k-points, spin-polarised): 83 s on 4 vCPUs (AMD EPYC).", "r²SCAN single point (16 atoms, 180 k-points, spin-polarised, light settings): 3.4 min on 16 vCPUs (AMD EPYC).", "r²SCAN relaxation, 3 runs: from 14 s (16 atoms, 180 k-points, 7 steps) to 2.6 min (32 atoms, 224 k-points, spin-polarised, 5 steps) on 16 vCPUs (AMD EPYC), summing to 3.5 min.", "r²SCAN single point (16 atoms, 216 k-points, light settings): 23 s on 4 vCPUs (AMD EPYC).", "r²SCAN single point, 24 runs: from 11 s (16 atoms, 216 k-points, spin-polarised, light settings) to 68 s (32 atoms, 224 k-points, spin-polarised) on 16 vCPUs (AMD EPYC), summing to 8.2 min.", "r²SCAN single point with band energies (16 atoms, 448 k-points, bands at 207 k-points, spin-polarised): 47 s on 16 vCPUs (AMD EPYC).", "Together these used 4.4 vCPU-hours."]}}